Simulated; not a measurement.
{"reaction": "[Mg(C₆H₅O₂)(H₂O)₄]⁺ ⇌ [Mg(C₆H₄O₂)(H₂O)₄] + H⁺", "what": "Loss of a proton from Mg(II) with 1 × catecholate, at a net charge of +1", "ligand": {"name": "catecholate", "as_a_neutral_molecule": "C₆H₆O₂", "SMILES_without_its_movable_protons,_and_with_its_donors_numbered": "[O-:1]c1ccccc1[O-:2]"}, "about": "An equilibrium in water at 25 °C and infinite dilution, of the sort that decides what wet etches, cleans and polishes dissolve and keep in solution. A complex here has one central atom, and is given in its lowest form found, with whatever number of bound waters that has. Ions and ligands are crossed to fill series, so many of these species would really precipitate, polymerise or react further, or form too slowly to be seen, and none of that is considered.", "series": ["Loss of a proton from M(II) with 1 × catecholate, at a net charge of +1", "Loss of a proton from Mg(II) with 1 × L, at a net charge of +1", "Loss of a proton from Mg(II) with n × catecholate, at a net charge of +3 − 2n", "Loss of a proton from Mg(II) with 1 × catecholate, at a net charge of q"], "method": {"solvent": "There are two models of the water, both inside a continuum. The fuller one gives each solute 12 explicit outer waters, beyond any that are bound to its centre. The other has no outer waters. The continuum has no hydrogen bonds, and hydrates small or highly charged ions too weakly, so without outer waters a reaction that neutralises charge is often too favourable by many powers of ten.", "structures": "The learned potential OrbMol-v2, with a cheap continuum and corrections from DFT, searched the number of bound waters, the donors, the protons' places, the shape and the conformation. The lowest forms were then relaxed in B3LYP-D4 by PySCF, in C-PCM water with SMD's radii, with def2-SVP on H to F, def2-TZVP on heavier atoms (less the main groups' f functions), and diffuse functions on N, chalcogens and halogens. They were ranked by their free energy in ωB97M-V, the main method, less 8 kJ/mol for each bound water, which is our estimate of its gain from outer waters. The lowest was given outer waters, as were any close second and any likely form with one or two more bound waters, which may last only among outer ones. The lowest of those was then taken, by that method and the potential's vibrations, or by DFT's own where those were in doubt. It's used in every method. The model with no outer waters uses the form from which that cluster was begun, which needn't be its own lowest. Except under its clusters, a species is described below as it is with no outer waters.", "outer_waters": "The learned potential searched about 250 arrangements of the outer waters on that form, and B3LYP-D4 relaxed the whole of the likeliest cluster in which the solute keeps its protons and ligands. Its vibrations are from one-sided differences of DFT's forces, less the potential's estimate of their anharmonic error. A solute X has the chemical potential of X(H₂O)₁₂, less that of (H₂O)₁₂ at a twelfth of the liquid's concentration. One minimum so stands for the liquid's many arrangements. Bound waters may come off as it relaxes, which leaves more than 12 outer ones, and those further ones are subtracted at water's own chemical potential. The solute's conformation isn't searched again among the waters, so it may keep an inner hydrogen bond that they would really open. A free ligand, or an ion with only water's ligands, usually has the mean of two or three independent searches. Any CCSD(T) value with outer waters is ωB97M-V's, plus what CCSD(T) changes in the reaction without them, in which each proton is for this counted as H₃O⁺ less H₂O. There is none if a species has another form among the waters.", "free_energies": "All methods share the terms for nuclear motion: a rigid rotor with B3LYP-D4's unscaled harmonic vibrations, from differences of its forces, with Grimme's free-rotor entropy for modes under about 100 cm⁻¹. Small imaginary wavenumbers, which waters' nearly free turns often give, count as real. The terms include the spin's multiplicity and the symmetry number, which for a complex and its clusters is that of its donors on the nearest ideal polyhedron, halved if it's chiral and its ligand isn't. A linear complex has the whole molecule's, if that is larger. Other forms, conformers and orbital degeneracy aren't counted. Solutes are at 1 mol/L, and water is the pure liquid.", "energies": "Final energies are single points by PySCF, in the def2-TZVPD basis with density fitting, in SMD's continuum of water at 25 °C, with SMD18's radii for Br and I and at least 2 Å for each metal. Elements past Kr have def2's scalar-relativistic core potentials, and there is no other relativity, no spin–orbit coupling and no counterpoise correction. The second continuum is C-PCM, with 1.2 times the van der Waals radii (1.32 Å for H, and at least 2.4 Å for metals) and no surface tensions. The values in a vacuum are on the same structures. There most ions with two or more negative charges don't bind their last electrons, which only the basis holds in.", "water": "With outer waters, a water molecule's chemical potential is the step from (H₂O)₁₂ to (H₂O)₁₃, by the means of about 16 searches of each. Without them, it's that of one molecule in the continuum, at 55.34 mol/L.", "protons": "With outer waters, the proton's chemical potential is calculated, as the step from (H₂O)₁₂ to H⁺(H₂O)₁₂. Without them it isn't calculated: its hydration free energy is −1112.5 kJ/mol, which Tissandier and colleagues derived from measurements (as given by Kelly, Cramer and Truhlar, J. Phys. Chem. B 111, 408).", "properties": "Charges, spins and Wiberg's bond orders are of ωB97M-V's orbitals in SMD, in intrinsic atomic orbitals that are built on the free atoms' Hartree–Fock orbitals. The frontier levels are that calculation's too, where the lowest empty one is often a diffuse state, and the dipole is about the centre of mass.", "tests": "Of 464 species that were searched again with twice the starts, 13 came out over 14 kJ/mol lower with outer waters, which is 2.5 powers of ten in a constant, and 13 as much higher. The largest fall was 25 kJ/mol. Of 925 searches of outer waters on ions that had several, 1 ended over 25 kJ/mol above their middle one, or the lower of two. Such a stray is left out, but wouldn't be noticed in a complex with a ligand, which nearly always has only one. In 189 reactions with no outer waters, ωB97M-V/def2-QZVPPD was 2.9 kJ/mol from the main method on average (4.2% of their free energies' mean size). In 189 reactions with no outer waters, ωB97M-V by Psi4 was 0.9 kJ/mol from the main method on average (1.3% of their free energies' mean size).", "runs": "The runs below include those on rival forms, whose warnings needn't apply to the forms that are used."}, "results": [{"model": "with 12 outer waters", "equation": "[Mg(C₆H₅O₂)(H₂O)₄]⁺ ⇌ [Mg(C₆H₄O₂)(H₂O)₄] + H⁺", "known_error": "Against 183 pKa values of complexes and oxoacids that were measured, or follow from measured constants, ωB97M-V's values with 12 outer waters were 1.6 powers of ten off on average (26% of their mean size), with a mean error of −0.3. The other methods' average misses were: PBE0-D3(BJ) 2.2, r²SCAN-D4 2.6, CCSD(T) 2.1 (on 81). Between like-charged cases that differ only in the ion or the ligand, the 1548 changes were off by 55% of their measured mean size, and 90% of the 1221 of a power of ten or more had the right sign. Within one oxidation state, the 563 changes were off by 80% of their measured mean size, and 85% of the 362 of a power of ten or more had the right sign. The check of ωB97M-V, whose marks were 2 powers of ten, 50% and 85%, was missed. For the 50 with this case's charges, the mean error was −0.1, with a standard deviation of 2.5. For the 5 with this ion, the mean error was −1.9, with a standard deviation of 2.0. Too few have this ligand to give an error for those.", "scatter": "Independent searches of one solute's outer waters scatter by about 6 kJ/mol, which here is a standard deviation of about 1.4 in the value.", "pKa": {"ωB97M-V": 7.1, "PBE0-D3(BJ)": 5.7, "r²SCAN-D4": 4.9}, "agreement": "The 3 methods agree in sign, and span 2.2, or 31% of ωB97M-V's value. They share the structures and the model of the water, whose errors aren't in that spread."}, {"model": "with no outer waters", "equation": "[Mg(C₆H₅O₂)(H₂O)₄]⁺ ⇌ [Mg(C₆H₄O₂)(H₂O)₄] + H⁺", "known_error": "Against 184 pKa values of complexes and oxoacids that were measured, or follow from measured constants, ωB97M-V's values with no outer waters were 3.7 powers of ten off on average (61% of their mean size), with a mean error of −1.6. The other methods' average misses were: PBE0-D3(BJ) 3.7, r²SCAN-D4 3.6, LC-ωPBE-D3(BJ) 3.8, CCSD(T) 4.3 (on 98). Between like-charged cases that differ only in the ion or the ligand, the 1583 changes were off by 91% of their measured mean size, and 87% of the 1256 of a power of ten or more had the right sign. Within one oxidation state, the 564 changes were off by 118% of their measured mean size, and 85% of the 363 of a power of ten or more had the right sign. The check of ωB97M-V, whose marks were 2 powers of ten, 50% and 85%, was missed. For the 50 with this case's charges, the mean error was −2.6, with a standard deviation of 3.1. For the 5 with this ion, the mean error was −0.4, with a standard deviation of 2.3. Too few have this ligand to give an error for those.", "pKa": {"ωB97M-V": 7.8, "PBE0-D3(BJ)": 10.1, "r²SCAN-D4": 8.4, "LC-ωPBE-D3(BJ)": 10.9}, "agreement": "The 4 methods agree in sign, and span 3.1, or 40% of ωB97M-V's value. They share the structures and the model of the water, whose errors aren't in that spread.", "in_another_continuum": {"ωB97M-V in C-PCM": 8.4}}], "free_energy's_parts_kJ_per_mol": {"ωB97M-V energy in a vacuum": 1100.5, "ωB97M-V SMD solvation": 104.3, "the protons' cited hydration": -1112.5, "B3LYP-D4 nuclear motion, with spin and symmetry": -48.1, "total with no outer waters": 44.2, "ωB97M-V change to the model with outer waters": -3.7, "total with 12 outer waters": 40.6}, "species": [{"species": "[Mg(C₆H₅O₂)(H₂O)₄]⁺", "spin": "singlet", "coordination_number": 6, "shape": "octahedral", "opposite_each_other": ["H₂O and H₂O", "H₂O and phenolic O of C₆H₅O₂", "H₂O and phenolic OH of C₆H₅O₂"], "bonds_to_the_centre": [{"donor": "phenolic O of C₆H₅O₂", "B3LYP-D4_lengths_Å": [1.999], "ωB97M-V_bond_orders": [0.12]}, {"donor": "phenolic OH of C₆H₅O₂", "B3LYP-D4_lengths_Å": [2.13], "ωB97M-V_bond_orders": [0.08]}, {"donor": "H₂O", "B3LYP-D4_lengths_Å": [2.08, 2.083, 2.112, 2.118], "ωB97M-V_bond_orders": [0.09, 0.09, 0.09, 0.09]}], "ωB97M-V_charges_e": {"Mg": 1.66, "C₆H₅O₂": -0.87, "H₂O, on average": 0.05}, "the_ligands'_movable_protons_are_on": {"phenolic O, bound to the centre": 1}, "most_positive_proton": {"on": "O", "ωB97M-V_charge_e": 0.436, "B3LYP-D4_bond_length_Å": 0.97}, "ωB97M-V_levels_eV": {"highest filled": -7.721, "lowest empty": 0.458}, "ωB97M-V_dipole_D": 16.66, "ωB97M-V_SMD_solvation_energy_kJ_per_mol": -346.8, "B3LYP-D4_zero_point_energy_kJ_per_mol": 511.9, "symmetry_number": 1, "searched": {"relaxations by the learned potential": 176, "constitutions ranked by DFT": 16, "forms that DFT began to relax": 9}, "other_forms": [{"form": "[Mg(C₆H₅O₂)(H₂O)₅]⁺", "spin": "singlet", "shape": "octahedral", "donors": {"phenolic O of C₆H₅O₂": 1, "H₂O": 5}, "the_ligands'_movable_protons_are_on": {"phenolic O": 1}, "free_energy_above_it_with_no_outer_waters_kJ_per_mol": {"ωB97M-V": 9.2, "PBE0-D3(BJ)": 8.5, "r²SCAN-D4": 6.2, "LC-ωPBE-D3(BJ)": 12.1}}, {"form": "[Mg(C₆H₅O₂)(H₂O)₃]⁺", "spin": "singlet", "shape": "trigonal bipyramidal", "donors": {"phenolic O of C₆H₅O₂": 1, "phenolic OH of C₆H₅O₂": 1, "H₂O": 3}, "the_ligands'_movable_protons_are_on": {"phenolic O, bound to the centre": 1}, "free_energy_above_it_with_no_outer_waters_kJ_per_mol": {"ωB97M-V": 15.0, "PBE0-D3(BJ)": 12.8, "r²SCAN-D4": 17.6, "LC-ωPBE-D3(BJ)": 11.7}}], "B3LYP-D4_harmonic_wavenumbers_cm⁻¹": "24 55 62 70 94 104 107 127 136 139 145 153 174 202 212 230 237 268 278 289 306 311 341 379 382 395 446 464 484 500 507 514 527 579 581 617 749 759 788 869 870 945 991 1043 1101 1145 1155 1227 1282 1320 1379 1488 1525 1579 1582 1583 1585 1618 1649 3167 3175 3182 3196 3762 3764 3764 3765 3780 3836 3836 3836 3840", "B3LYP-D4_atoms_Å": "Mg 0.000 0.000 0.000; O 1.260 1.388 -1.010; C 2.513 0.860 -1.286; C 3.528 1.575 -1.905; C 4.763 0.948 -2.141; C 4.944 -0.382 -1.749; C 3.911 -1.093 -1.125; C 2.660 -0.492 -0.874; O 1.641 -1.103 -0.291; H 3.354 2.614 -2.200; H 5.570 1.502 -2.627; H 5.903 -0.877 -1.928; H 4.056 -2.133 -0.819; O -0.984 -1.455 1.119; O 0.630 0.880 1.821; O -1.616 1.306 0.099; O -0.857 -0.613 -1.831; H -0.701 -2.377 1.015; H -1.797 -0.848 -1.888; H 1.512 1.285 1.825; H -2.034 1.645 -0.708; H -1.579 2.055 0.714; H -0.385 -1.315 -2.307; H 1.175 2.318 -1.270; H -1.954 -1.481 1.135; H 0.598 0.326 2.617", "forms_compared_with_outer_waters": {"about": "Each is from its own search, and as DFT left it. Their free energies are by ωB97M-V and the learned potential's vibrations, and are unsure by about 10 kJ/mol. ", "forms": [{"form": "[Mg(C₆H₅O₂)(H₂O)₄]⁺", "spin": "singlet", "shape": "octahedral", "donors": {"phenolic OH of C₆H₅O₂": 1, "phenolic O of C₆H₅O₂": 1, "H₂O": 4}, "the_ligands'_movable_protons_are_on": {"phenolic O, bound to the centre": 1}, "free_energy_kJ_per_mol": 0}, {"form": "[Mg(C₆H₅O₂)(H₂O)₅]⁺", "spin": "singlet", "shape": "octahedral", "donors": {"phenolic O of C₆H₅O₂": 1, "H₂O": 5}, "the_ligands'_movable_protons_are_on": {"phenolic O": 1}, "free_energy_kJ_per_mol": 8}]}, "its_clusters_with_outer_waters": [{"hydrogen_bonds_given_to_the_outer_waters": 9, "hydrogen_bonds_taken_from_them": 5, "ωB97M-V_charge_on_them_e": 0.3, "B3LYP-D4_bonds_to_the_centre_Å": {"phenolic O of C₆H₅O₂": [2.057], "phenolic OH of C₆H₅O₂": [2.109], "H₂O": [2.101, 2.103, 2.104, 2.115]}, "ωB97M-V_chemical_potential_less_that_with_no_outer_waters_kJ_per_mol": -28.8}], "the_first_cluster's_B3LYP-D4_atoms_Å": "Mg 0.000 0.000 0.000; O 1.037 1.612 -0.880; C 2.387 1.392 -0.958; C 3.323 2.389 -1.221; C 4.689 2.060 -1.261; C 5.091 0.740 -1.042; C 4.143 -0.259 -0.777; C 2.774 0.046 -0.721; O 1.821 -0.848 -0.443; H 2.984 3.413 -1.393; H 5.427 2.839 -1.465; H 6.152 0.479 -1.075; H 4.456 -1.291 -0.597; O -0.890 -1.661 0.935; O 0.667 0.623 1.893; O -1.664 1.263 0.238; O -0.787 -0.637 -1.856; H -0.692 -2.551 0.549; H -1.738 -0.926 -1.875; H 1.496 1.149 1.954; H -1.940 1.730 -0.591; H -1.483 1.995 0.878; H -0.253 -1.414 -2.161; H 0.753 2.579 -0.863; H -1.868 -1.567 0.988; H 0.765 -0.110 2.536; O -2.159 2.721 -2.018; H -3.033 3.010 -2.317; H -1.738 2.250 -2.783; O -3.409 -1.311 -1.846; H -3.599 -1.184 -0.888; H -3.563 -2.253 -2.014; O 2.946 2.192 2.103; H 3.273 2.363 1.202; H 3.701 1.820 2.585; O 2.316 -2.914 1.187; H 1.913 -2.629 2.030; H 2.213 -2.120 0.591; O 0.127 -3.998 -0.014; H -0.145 -4.872 0.305; H 0.967 -3.775 0.468; O 1.045 -2.615 -2.310; H 0.688 -3.309 -1.721; H 1.499 -2.005 -1.670; O -1.064 3.487 1.743; H -0.316 3.589 2.389; H -1.773 4.065 2.062; O -0.019 3.998 -0.779; H -0.359 3.952 0.145; H -0.803 3.741 -1.314; O -3.461 -0.714 0.833; H -2.984 0.145 0.742; H -4.153 -0.586 1.499; O 1.090 3.841 3.353; H 1.804 3.295 2.952; H 0.988 3.498 4.254; O 0.634 -1.797 3.233; H -0.096 -1.896 2.580; H 0.257 -2.014 4.098; O -0.731 1.288 -3.807; H -0.694 0.532 -3.171; H -1.177 0.939 -4.593"}, {"species": "[Mg(C₆H₄O₂)(H₂O)₄]", "spin": "singlet", "coordination_number": 6, "shape": "octahedral", "opposite_each_other": ["H₂O and H₂O", "H₂O and phenolic O of C₆H₄O₂", "H₂O and phenolic O of C₆H₄O₂"], "bonds_to_the_centre": [{"donor": "phenolic O of C₆H₄O₂", "B3LYP-D4_lengths_Å": [2.01, 2.015], "ωB97M-V_bond_orders": [0.12, 0.12]}, {"donor": "H₂O", "B3LYP-D4_lengths_Å": [2.111, 2.114, 2.151, 2.155], "ωB97M-V_bond_orders": [0.09, 0.08, 0.08, 0.08]}], "ωB97M-V_charges_e": {"Mg": 1.65, "C₆H₄O₂": -1.84, "H₂O, on average": 0.05}, "most_positive_proton": {"on": "O", "ωB97M-V_charge_e": 0.432, "B3LYP-D4_bond_length_Å": 0.97}, "ωB97M-V_levels_eV": {"highest filled": -6.894, "lowest empty": 0.529}, "ωB97M-V_dipole_D": 18.4, "ωB97M-V_SMD_solvation_energy_kJ_per_mol": -242.5, "B3LYP-D4_zero_point_energy_kJ_per_mol": 479.2, "symmetry_number": 2, "searched": {"relaxations by the learned potential": 528, "constitutions ranked by DFT": 64, "forms that DFT began to relax": 10}, "other_forms": [{"form": "[Mg(C₆H₄O₂)(H₂O)₃]", "spin": "singlet", "shape": "trigonal bipyramidal", "donors": {"phenolic O of C₆H₄O₂": 2, "H₂O": 3}, "free_energy_above_it_with_no_outer_waters_kJ_per_mol": {"ωB97M-V": 6.0, "PBE0-D3(BJ)": 3.5, "r²SCAN-D4": 8.4, "LC-ωPBE-D3(BJ)": 2.7}}, {"form": "[Mg(C₆H₅O₂)(OH)(H₂O)₃]", "spin": "singlet", "shape": "octahedral", "donors": {"phenolic OH of C₆H₅O₂": 1, "phenolic O of C₆H₅O₂": 1, "H₂O": 3, "OH": 1}, "the_ligands'_movable_protons_are_on": {"phenolic O, bound to the centre": 1}, "free_energy_above_it_with_no_outer_waters_kJ_per_mol": {"ωB97M-V": 22.8, "PBE0-D3(BJ)": 26.0, "r²SCAN-D4": 27.8, "LC-ωPBE-D3(BJ)": 21.9}}], "B3LYP-D4_harmonic_wavenumbers_cm⁻¹": "28 62 74 78 95 107 110 126 132 138 140 145 175 207 219 230 244 266 297 316 326 344 369 371 389 468 470 479 481 491 503 528 587 610 617 747 758 793 858 872 923 965 1042 1102 1139 1228 1278 1290 1352 1465 1513 1569 1576 1577 1581 1602 1609 3145 3149 3162 3177 3763 3763 3766 3769 3836 3836 3840 3846", "B3LYP-D4_atoms_Å": "Mg 0.000 0.000 0.000; O -0.309 -1.769 -0.903; C -1.573 -1.858 -1.327; C -2.084 -2.976 -2.006; C -3.424 -3.026 -2.435; C -4.272 -1.946 -2.186; C -3.783 -0.814 -1.508; C -2.451 -0.740 -1.070; O -1.945 0.313 -0.423; H -1.411 -3.819 -2.197; H -3.793 -3.911 -2.962; H -5.316 -1.973 -2.515; H -4.442 0.038 -1.308; O 0.774 0.899 -1.799; O -0.324 -0.813 1.965; O 2.038 -0.357 0.432; O 0.133 1.890 0.931; H -0.774 -0.241 2.607; H -0.557 2.538 0.719; H 2.325 -0.450 1.353; H 0.521 1.819 -1.973; H -0.829 -1.642 1.967; H 2.727 0.163 -0.009; H 0.968 2.384 0.914; H 0.543 0.416 -2.608", "its_clusters_with_outer_waters": [{"hydrogen_bonds_given_to_the_outer_waters": 7, "hydrogen_bonds_taken_from_them": 6, "ωB97M-V_charge_on_them_e": -0.05, "B3LYP-D4_bonds_to_the_centre_Å": {"phenolic O of C₆H₄O₂": [2.051, 2.057], "H₂O": [2.095, 2.121, 2.147, 2.148]}, "ωB97M-V_chemical_potential_less_that_with_no_outer_waters_kJ_per_mol": -39.5}], "the_first_cluster's_B3LYP-D4_atoms_Å": "Mg 0.000 0.000 0.000; O -1.037 -1.472 -0.982; C -2.350 -1.182 -1.063; C -3.297 -2.069 -1.591; C -4.659 -1.726 -1.635; C -5.080 -0.483 -1.155; C -4.141 0.421 -0.630; C -2.778 0.094 -0.579; O -1.848 0.901 -0.048; H -2.957 -3.040 -1.962; H -5.383 -2.434 -2.046; H -6.138 -0.209 -1.184; H -4.459 1.394 -0.245; O 0.766 0.791 -1.843; O -0.410 -0.722 1.981; O 1.777 -1.103 0.118; O 0.776 1.745 0.923; H -1.016 -0.092 2.426; H 0.208 2.521 0.689; H 2.049 -1.392 1.014; H 0.451 1.688 -2.133; H -0.890 -1.594 2.016; H 2.550 -0.644 -0.284; H 1.680 1.995 0.682; H 0.567 0.161 -2.577; O -2.840 5.069 1.437; H -2.348 5.615 2.069; H -3.339 4.417 1.994; O -0.120 3.270 -2.496; H 0.607 3.898 -2.624; H -0.513 3.497 -1.615; O -2.572 0.994 2.532; H -2.328 1.081 1.568; H -3.115 0.172 2.549; O -4.199 3.150 2.828; H -4.304 3.331 3.774; H -3.620 2.345 2.778; O -1.623 -3.132 2.174; H -1.010 -3.480 2.864; H -1.308 -3.533 1.324; O 3.450 0.584 -1.267; H 3.958 0.220 -2.008; H 2.557 0.783 -1.635; O 0.402 -3.920 3.900; H 0.253 -3.786 4.848; H 1.020 -3.199 3.634; O -0.652 -3.959 -0.242; H -0.753 -3.016 -0.583; H 0.303 -4.088 -0.143; O -1.163 3.427 -0.011; H -1.632 2.547 -0.054; H -1.744 4.041 0.498; O -3.897 -1.473 2.248; H -3.137 -2.094 2.219; H -4.114 -1.303 1.316; O 1.903 -1.797 2.862; H 2.478 -1.283 3.448; H 1.086 -1.253 2.739; O 0.004 -1.330 -3.415; H 0.722 -1.973 -3.515; H -0.400 -1.523 -2.520"}], "run_times": ["a search by a learned potential (OrbMol-v2, with a cheap continuum), with single points and forces by B3LYP-D4 in C-PCM water in PySCF, 3 runs (28 to 29 atoms): 590 to 1,359 s each on 8 vCPUs (AMD EPYC, Intel Xeon).", "relaxation of the likeliest forms by B3LYP-D4 in C-PCM water, in PySCF, 4 runs (25 to 29 atoms): 111 to 1,424 s each on 8 vCPUs (AMD EPYC).", "a search by a learned potential (OrbMol-v2, with a cheap continuum), with single points by B3LYP-D4 in C-PCM water in PySCF, 2 runs (3 to 28 atoms): 18 to 917 s each on 8 vCPUs (AMD EPYC).", "relaxation of the likeliest forms by B3LYP-D4 in C-PCM water, in PySCF (3 atoms): 17 s on 4 vCPUs (AMD EPYC).", "vibrations by B3LYP-D4 in C-PCM water, in PySCF (3 atoms): 5 s on 4 vCPUs (AMD EPYC).", "def2-TZVPD single points in PySCF, in four functionals in SMD water, and in ωB97M-V also in C-PCM and a vacuum, 7 runs (3 to 26 atoms): 11 to 1,294 s each on 4 vCPUs (AMD EPYC, Intel Xeon).", "def2-TZVPD single points in PySCF, in four functionals in SMD water, and in ωB97M-V also in C-PCM and a vacuum, 3 runs (28 to 29 atoms): 661 to 787 s each on 8 vCPUs (AMD EPYC).", "vibrations by B3LYP-D4 in C-PCM water, in PySCF, 7 runs (22 to 29 atoms): 517 to 1,133 s each on 16 vCPUs (AMD EPYC, Intel Xeon).", "a search of outer waters by a learned potential (OrbMol-v2, with a cheap continuum), 3 runs (61 to 65 atoms): 934 to 1,805 s each on 32 vCPUs (AMD EPYC, Intel Xeon).", "relaxation with outer waters by B3LYP-D4 in C-PCM water, in PySCF, 2 runs (61 to 62 atoms): 1,094 to 1,133 s each on 16 vCPUs (AMD EPYC, Intel Xeon).", "def2-TZVPD single points in PySCF, in three functionals in SMD water, 3 runs (61 to 65 atoms): 949 to 999 s each on 32 vCPUs (AMD EPYC).", "relaxation with outer waters by B3LYP-D4 in C-PCM water, in PySCF (65 atoms): 896 s on 32 vCPUs (AMD EPYC).", "vibrations with outer waters by B3LYP-D4 in C-PCM water, in PySCF, 6 runs (61 to 62 atoms): 1,984 to 3,038 s each on 32 vCPUs (AMD EPYC, Intel Xeon)."]}